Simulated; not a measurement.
{"material": "amorphous SiO₂/largely crystalline HfO₂ with an oxide layer of 50% Gd and 50% Ta", "family": "dipole layers between amorphous silica and largely crystalline hafnia", "design": {"dopant": "Gd", "codopant": "Ta", "share": 50}, "added_cations_1e14_per_cm2": {"Gd": 3.63, "Ta": 3.63}, "method": "Learned potentials made this structure. NEP89 quenched the two films, and PET-MAD relaxed them, and then, with every mass set to 25 u, melted the middle of the stack at 5000 K, held it at 3200 K for 4.5 ps, cooled it to 1400 K in 9 ps and then to 100 K, and relaxed it. r²SCAN in VASP at 420 eV (PAW, Γ point, dipole correction) then relaxed it for up to 12 steps, towards 0.12 eV/Å. Atoms tagged 0 stayed where the potentials put them, and those tagged 2 moved as one body. A threshold shift is the vacuum step of a blank, which is the same stack with a layer of HfO₂, less this stack's. The learned potential is poor for open 4f shells, so it melted Y in place of Gd, and only the DFT relaxation tells the two apart. There Gd is trivalent, with its 4f electrons held in the core, so their levels are left out of the gap. Our DFT code has no PAW file of Eu, Gd or Yb with 4f in the core, so VASP calculated these cells. The undoped ones are our DFT code's.", "check_against_measurements": "This method missed its check: for six elements, differences between mean shifts were 0.32 V off, where 0.25 was allowed and predicting no change gives 0.44. That supports a large change's direction, and not its size. The other quantities are unchecked. Measured with Gd alone, in other stacks: about −0.35 V from a cap of unknown dose, though +0.11 V without the gate's silicon overlayer (Caraveo-Frescas et al., Applied Physics Letters, 2012).", "limits": "There is no silicon channel, gate metal or fixed charge, and the layer was put at the interface by hand. The potentials have no explicit long-range electrostatics. PET-MAD's energies favour large dipoles more than r²SCAN's do, so it probably exaggerates differences between layers. The slab's free faces can set its gap. The melt's height is fixed by an assumed volume for each oxide, which the added thickness mostly repeats.", "note": "This is one small glass. Its step scatters from glass to glass by 0.6 to 1.2 V, depending on the layer, so only the mean of many is a prediction. A state's shares are of its weight inside VASP's PAW spheres, and another division would give other shares.", "zero_of_the_shifts": "The blank only adds HfO₂ to HfO₂, which should shift nothing, yet its vacuum step lies 0.26 ± 0.05 V from that of the stack with no layer, for an unknown cause. So the zero of these shifts is unsure by about that much, and those from the blank were mostly more negative than the measured ones. This layer's mean shift is negative from the blank and positive from the stack with no layer, so the calculation doesn't show which way it moves a threshold.", "threshold_shift_of_all_cells_V": {"mean": -0.164, "standard_error": 0.07, "cells": 128, "mean_from_the_stack_with_no_layer": 0.1}, "r2SCAN": {"vacuum_step_hafnia_less_silica_eV": -2.104, "slab_gap_eV": 3.654, "highest_filled_state_shares": {"O": 0.95, "Si": 0.0, "Hf": 0.0, "Gd": 0.04, "Ta": 0.01}, "lowest_empty_state_shares": {"O": 0.15, "Si": 0.0, "Hf": 0.85, "Gd": 0.0, "Ta": 0.0}, "threshold_shift_V": 1.307, "largest_force_left_eV_per_angstrom": 0.098, "dopants": {"Gd": {"effective_coordination_number": 5.07, "oxygen_bond_angstrom": 2.292, "share_of_its_oxygens_on_Si": 0.37, "share_of_its_oxygens_on_Hf": 0.42}, "Ta": {"effective_coordination_number": 4.68, "oxygen_bond_angstrom": 1.928, "share_of_its_oxygens_on_Si": 0.28, "share_of_its_oxygens_on_Hf": 0.44}}, "Si_O_Si_bridges": 42, "oxygens_on_one_Si": 12, "O_O_bonds": 0}, "structure_from_the_learned_potentials": {"cell_angstrom": [10.5, 10.5, 30.0], "elements": "O Si O O Si O O O Si O O O Si Si O O Si O O Si Si Si O O O O O O O Si Si O O Si O Si Si O Si O O O O O O O Si O O Si O Si O Si O Si O O O Si O O O Si O O Si Si O O O O O O Hf O O Hf O Hf O Hf O O Hf O O O O O O Hf O O Hf Hf O O Hf O Hf O O O O O O Hf Hf Hf O Hf O Hf Hf O Hf O O O O Hf O O O Hf Hf O O Hf O O O Hf O O Hf O O O Hf O O O O Gd O O O Gd Ta O O Gd O Ta O O O O O O O O Gd Ta O Ta", "tags": "111010011110011110000000011011011100110100001000111110100110100100001011222122221211212122112121111122112111112221121122112212211222121112221221111111111111111111111111", "positions_angstrom": [[7.642, 0.26, 16.464], [0.551, 8.732, 11.25], [5.938, 6.101, 9.411], [5.727, 4.44, 7.581], [1.095, 5.131, 12.329], [9.86, 3.636, 6.181], [4.069, 10.345, 7.919], [9.602, 9.207, 10.678], [7.148, 2.354, 13.23], [6.956, 3.808, 9.939], [5.446, 7.855, 12.816], [3.89, 1.062, 5.577], [5.192, 7.603, 6.365], [6.193, 0.912, 11.059], [0.93, 5.013, 10.654], [3.14, 5.929, 9.496], [1.526, 6.152, 9.629], [2.062, 2.992, 5.93], [9.553, 6.292, 6.339], [6.739, 4.906, 8.738], [4.602, 10.347, 6.374], [10.162, 10.208, 6.807], [0.714, 2.523, 8.117], [4.682, 3.587, 5.493], [3.867, 2.398, 7.836], [8.201, 3.138, 12.175], [0.44, 8.422, 12.844], [0.279, 1.008, 6.009], [9.188, 2.679, 9.459], [8.451, 8.608, 9.679], [3.622, 2.554, 6.216], [6.291, 5.746, 16.963], [1.79, 9.75, 11.17], [5.844, 8.326, 11.335], [6.201, 0.14, 6.542], [4.479, 6.776, 9.209], [1.768, 6.33, 16.707], [0.549, 1.396, 10.549], [4.22, 1.172, 8.862], [3.082, 1.152, 9.968], [7.399, 4.626, 5.605], [4.439, 8.884, 5.667], [8.222, 4.952, 8.052], [5.248, 6.187, 5.57], [5.582, 1.317, 9.622], [1.017, 6.368, 8.046], [5.783, 4.693, 5.988], [9.318, 7.638, 8.675], [1.114, 3.67, 13.041], [1.488, 2.207, 13.59], [0.558, 7.219, 17.456], [1.969, 0.833, 11.047], [0.234, 1.275, 13.988], [8.778, 4.847, 6.505], [5.842, 9.944, 11.535], [7.301, 9.563, 7.044], [8.658, 9.953, 6.266], [3.049, 0.009, 17.013], [1.724, 6.13, 19.485], [10.303, 7.266, 7.43], [7.741, 1.16, 10.712], [10.142, 0.188, 8.361], [4.367, 7.405, 7.735], [8.05, 2.774, 10.587], [7.586, 9.566, 8.647], [0.325, 8.695, 6.776], [10.347, 1.604, 9.128], [0.586, 2.57, 6.502], [2.416, 5.988, 12.595], [6.732, 8.081, 6.642], [10.256, 5.851, 13.035], [7.324, 7.983, 10.68], [8.759, 9.526, 22.493], [5.26, 6.803, 22.692], [1.76, 8.277, 24.078], [3.702, 8.826, 20.325], [3.502, 1.881, 24.502], [0.006, 0.44, 22.972], [5.253, 4.273, 22.495], [0.006, 5.689, 22.978], [6.906, 8.888, 20.089], [5.262, 8.276, 24.082], [5.196, 3.987, 18.9], [8.487, 6.616, 18.731], [7.008, 0.439, 22.979], [10.429, 7.567, 21.003], [7.005, 1.878, 24.507], [9.122, 6.327, 15.75], [0.01, 9.572, 24.445], [1.758, 6.802, 22.69], [5.084, 9.136, 18.057], [8.636, 2.195, 20.578], [1.756, 1.553, 22.686], [9.178, 9.063, 18.67], [8.754, 3.025, 24.083], [1.843, 7.74, 20.524], [7.165, 3.523, 20.314], [5.247, 6.627, 19.048], [9.323, 1.102, 15.371], [7.054, 6.304, 20.876], [1.754, 3.024, 24.079], [7.013, 9.572, 24.455], [2.525, 2.139, 14.862], [6.912, 1.131, 21.006], [3.509, 7.133, 24.502], [3.34, 6.592, 17.316], [1.825, 1.38, 18.942], [5.302, 2.407, 20.293], [0.056, 0.158, 18.86], [3.51, 5.317, 19.149], [0.006, 1.878, 24.503], [3.507, 5.689, 22.977], [8.758, 6.803, 22.691], [3.466, 10.392, 18.968], [1.702, 2.383, 20.621], [8.756, 1.556, 22.689], [6.961, 5.076, 18.951], [10.481, 0.792, 20.878], [3.512, 9.575, 24.453], [0.011, 7.13, 24.506], [7.812, 0.966, 13.876], [8.568, 7.72, 20.381], [5.265, 9.523, 22.497], [5.258, 1.552, 22.693], [3.193, 3.587, 20.211], [8.76, 8.276, 24.079], [7.007, 5.688, 22.98], [10.435, 3.188, 19.92], [10.456, 1.087, 17.106], [3.507, 0.439, 22.976], [6.997, 4.321, 24.456], [1.764, 9.524, 22.492], [2.678, 9.575, 14.236], [5.254, 3.027, 24.081], [3.544, 1.049, 20.838], [1.539, 9.297, 19.212], [5.321, 7.781, 20.734], [8.748, 4.275, 22.498], [7.011, 7.129, 24.507], [1.754, 4.274, 22.496], [7.002, 10.197, 18.231], [10.499, 4.321, 24.452], [3.502, 4.324, 24.453], [5.352, 1.028, 18.841], [1.539, 4.769, 17.114], [6.717, 9.399, 14.596], [5.86, 1.905, 12.293], [1.62, 6.843, 15.179], [1.105, 7.52, 10.364], [3.305, 7.56, 13.703], [5.343, 7.431, 17.095], [8.307, 4.104, 17.862], [7.171, 8.287, 16.939], [10.421, 3.38, 17.584], [6.702, 3.378, 14.354], [3.345, 0.429, 15.232], [3.678, 6.309, 20.959], [5.138, 0.317, 14.943], [8.547, 1.037, 18.995], [2.388, 1.496, 12.431], [4.902, 7.855, 15.369], [4.622, 7.971, 10.308], [9.718, 8.88, 15.685], [9.333, 3.019, 15.678], [7.746, 4.536, 15.731], [9.923, 7.405, 14.097], [8.27, 7.948, 13.649], [9.285, 7.705, 17.112]]}, "structure_after_r2SCAN": {"cell_angstrom": [10.5, 10.5, 30.0], "elements": "O Si O O Si O O O Si O O O Si Si O O Si O O Si Si Si O O O O O O O Si Si O O Si O Si Si O Si O O O O O O O Si O O Si O Si O Si O Si O O O Si O O O Si O O Si Si O O O O O O Hf O O Hf O Hf O Hf O O Hf O O O O O O Hf O O Hf Hf O O Hf O Hf O O O O O O Hf Hf Hf O Hf O Hf Hf O Hf O O O O Hf O O O Hf Hf O O Hf O O O Hf O O Hf O O O Hf O O O O Gd O O O Gd Ta O O Gd O Ta O O O O O O O O Gd Ta O Ta", "tags": "111010011110011110000000011011011100110100001000111110100110100100001011222122221211212122112121111122112111112221121122112212211222121112221221111111111111111111111111", "positions_angstrom": [[7.656, 0.481, 16.452], [0.62, 8.778, 11.183], [5.942, 6.108, 9.409], [5.727, 4.44, 7.581], [1.092, 5.172, 12.296], [9.86, 3.636, 6.181], [4.069, 10.345, 7.919], [9.644, 9.223, 10.66], [7.121, 2.435, 13.187], [6.932, 3.789, 9.919], [5.54, 7.844, 12.812], [3.89, 1.062, 5.577], [5.192, 7.603, 6.365], [6.224, 0.908, 11.043], [0.903, 5.055, 10.636], [3.151, 5.918, 9.497], [1.539, 6.165, 9.607], [2.062, 2.992, 5.93], [9.553, 6.292, 6.339], [6.739, 4.906, 8.738], [4.602, 10.347, 6.374], [10.162, 10.208, 6.807], [0.714, 2.523, 8.117], [4.682, 3.587, 5.493], [3.867, 2.398, 7.836], [8.195, 3.193, 12.139], [0.602, 8.472, 12.784], [0.279, 1.008, 6.009], [9.183, 2.68, 9.434], [8.483, 8.625, 9.665], [3.622, 2.554, 6.216], [6.357, 5.968, 16.839], [1.855, 9.803, 11.074], [5.897, 8.317, 11.317], [6.201, 0.14, 6.542], [4.479, 6.776, 9.209], [1.832, 6.559, 16.639], [0.558, 1.426, 10.549], [4.22, 1.172, 8.862], [3.121, 1.26, 9.996], [7.399, 4.626, 5.605], [4.439, 8.884, 5.667], [8.222, 4.952, 8.052], [5.248, 6.187, 5.57], [5.612, 1.21, 9.591], [1.017, 6.368, 8.046], [5.783, 4.693, 5.988], [9.318, 7.638, 8.675], [1.056, 3.713, 12.996], [1.446, 2.263, 13.558], [0.657, 7.502, 17.373], [1.992, 0.895, 11.037], [0.204, 1.312, 13.921], [8.778, 4.847, 6.505], [5.931, 9.941, 11.616], [7.301, 9.563, 7.044], [8.658, 9.953, 6.266], [3.152, 0.162, 16.968], [1.868, 6.388, 19.309], [10.303, 7.266, 7.43], [7.772, 1.167, 10.717], [10.142, 0.188, 8.361], [4.367, 7.405, 7.735], [8.052, 2.791, 10.562], [7.586, 9.566, 8.647], [0.325, 8.695, 6.776], [10.347, 1.604, 9.128], [0.586, 2.57, 6.502], [2.43, 6.0, 12.565], [6.732, 8.081, 6.642], [10.28, 5.932, 13.012], [7.361, 7.983, 10.659], [8.849, 9.977, 22.367], [5.35, 7.254, 22.566], [1.851, 8.728, 23.952], [3.754, 9.107, 20.298], [3.592, 2.332, 24.376], [0.097, 0.892, 22.846], [5.343, 4.725, 22.369], [0.097, 6.141, 22.852], [7.052, 9.16, 20.008], [5.352, 8.727, 23.956], [5.302, 4.228, 18.798], [8.569, 6.835, 18.633], [7.098, 0.89, 22.853], [10.537, 7.592, 20.875], [7.096, 2.33, 24.381], [9.233, 6.535, 15.72], [0.1, 10.023, 24.319], [1.848, 7.254, 22.564], [5.159, 9.326, 18.11], [8.735, 2.492, 20.433], [1.846, 2.004, 22.56], [9.325, 9.267, 18.631], [8.844, 3.477, 23.957], [1.94, 7.953, 20.393], [7.27, 3.814, 20.203], [5.36, 6.847, 18.94], [9.308, 1.155, 15.321], [7.135, 6.614, 20.772], [1.844, 3.476, 23.953], [7.103, 10.024, 24.329], [2.461, 2.267, 14.85], [6.997, 1.443, 20.876], [3.599, 7.584, 24.376], [3.428, 6.774, 17.195], [1.898, 1.628, 18.829], [5.393, 2.68, 20.18], [0.135, 0.401, 18.778], [3.644, 5.569, 19.045], [0.096, 2.329, 24.377], [3.598, 6.141, 22.851], [8.849, 7.254, 22.565], [3.522, 10.638, 18.916], [1.773, 2.684, 20.468], [8.847, 2.007, 22.563], [7.066, 5.314, 18.817], [10.578, 1.145, 20.773], [3.602, 10.026, 24.327], [0.101, 7.581, 24.38], [7.804, 1.06, 13.824], [8.68, 7.938, 20.273], [5.355, 9.974, 22.371], [5.348, 2.003, 22.567], [3.275, 3.869, 20.093], [8.851, 8.728, 23.953], [7.097, 6.139, 22.854], [10.508, 3.466, 19.767], [10.517, 1.221, 17.002], [3.597, 0.89, 22.85], [7.087, 4.772, 24.33], [1.854, 9.975, 22.366], [2.678, 9.706, 14.204], [5.344, 3.478, 23.955], [3.628, 1.367, 20.728], [1.609, 9.556, 19.169], [5.418, 8.096, 20.542], [8.838, 4.726, 22.372], [7.102, 7.58, 24.381], [1.844, 4.725, 22.37], [7.038, 10.468, 18.198], [10.59, 4.772, 24.326], [3.593, 4.775, 24.327], [5.419, 1.278, 18.759], [1.56, 4.998, 16.964], [6.656, 9.504, 14.32], [5.858, 1.949, 12.225], [1.637, 7.053, 15.098], [1.169, 7.559, 10.316], [3.291, 7.676, 13.593], [5.447, 7.672, 17.007], [8.355, 4.309, 17.721], [7.246, 8.506, 16.896], [10.486, 3.559, 17.399], [6.649, 3.483, 14.277], [3.36, 0.577, 15.168], [3.768, 6.613, 20.832], [5.144, 0.521, 14.788], [8.644, 1.258, 18.915], [2.39, 1.541, 12.438], [4.932, 8.131, 15.303], [4.643, 7.975, 10.326], [9.747, 9.143, 15.596], [9.306, 3.095, 15.562], [7.791, 4.714, 15.553], [10.024, 7.516, 14.041], [8.383, 8.079, 13.562], [9.366, 7.969, 17.042]]}, "run_times": ["melt and quench of 2 cells with the learned potential PET-MAD, 64 runs (168 atoms): 2,312 to 5,656 s each on 4 vCPUs (AMD EPYC, Intel Xeon).", "r²SCAN relaxation in VASP, 128 runs (168 atoms): 1,260 to 5,704 s each on 16 vCPUs (AMD EPYC, Intel Xeon).", "HSE06 single point in VASP, 4 runs (168 atoms): 2,047 to 4,325 s each on 16 vCPUs (AMD EPYC)."]}